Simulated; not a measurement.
{"formula": "Sr6ScAl(BO3)6", "space_group": "R-3", "property": "infrared spectrum", "method": {"name": "r²SCAN, from the harmonic vibrations at Γ and the Born charges", "program": "dft", "known_error": "In our tests of r²SCAN on 200 measured infrared and Raman lines of 41 crystals, half of the frequencies were within 1.6% and nine in ten within 7%, soft ones worst, but no intensity was compared with a measurement."}, "notes": ["By symmetry, the optical modes are 15Ag + 15Eg, seen in Raman spectra alone; and 16Au + 16Eu, seen in infrared spectra alone.", "Only a few kinds of bond are examined in naming a mode's motion, so it may also stretch others.", "The lines are at their harmonic, transverse frequencies. Stability away from Γ wasn't calculated. Intensities are areas, averaged over directions and for a mole of the formula as it's written. A relative one has the largest as 100, and is null where symmetry forbids the line. Brackets give the direction of the field that is absorbed. Only the main shares of the kinetic energy are given.", "The remaining notes are on the crystal's structure and ground state.", "The gap in r²SCAN is typically 20 to 30% too narrow, by our tests."], "structure": {"cell": {"a": 12.04, "c": 9.002}, "sites": [["Sr", "18f", 0.0401, 0.4727, 0.305], ["Sc", "3a", 0, 0, 0], ["Al", "3b", 0, 0, 0.5], ["B", "18f", 0.056, 0.1864, 0.2388], ["O", "18f", 0.0108, 0.2643, 0.1914], ["O", "18f", 0.0279, 0.8754, 0.1428], ["O", "18f", 0.0439, 0.1501, 0.3862]], "relaxed_in": "r²SCAN", "starting_structure": "a calculated one from the Materials Cloud three-dimensional crystals database, as copied in the data set Massive Atomic Diversity"}, "values": {"infrared_active_lines": 32, "strongest_line_cm-1": 1220, "its_intensity_km_per_mol": 5802, "total_intensity_km_per_mol": 24340, "highest_polar_longitudinal_frequency_cm-1": 1359, "lines": [{"frequency_cm-1": 105, "symmetry": "Ag", "relative_intensity": null, "raman_active": true, "kinetic_energy": "Sr 94%"}, {"frequency_cm-1": 107, "symmetry": "Au (∥ c)", "relative_intensity": 2, "raman_active": false, "kinetic_energy": "Sr 88%"}, {"frequency_cm-1": 109, "symmetry": "Eg", "relative_intensity": null, "raman_active": true, "kinetic_energy": "Sr 96%"}, {"frequency_cm-1": 113, "symmetry": "Eu (⊥ c)", "relative_intensity": 2, "raman_active": false, "kinetic_energy": "Sr 94%"}, {"frequency_cm-1": 125, "symmetry": "Ag", "relative_intensity": null, "raman_active": true, "kinetic_energy": "Sr 88%"}, {"frequency_cm-1": 135, "symmetry": "Eu (⊥ c)", "relative_intensity": 3, "raman_active": false, "kinetic_energy": "Sr 78%"}, {"frequency_cm-1": 139, "symmetry": "Eg", "relative_intensity": null, "raman_active": true, "kinetic_energy": "Sr 93%"}, {"frequency_cm-1": 146, "symmetry": "Au (∥ c)", "relative_intensity": 5, "raman_active": false, "kinetic_energy": "Sr 53%, O 32%"}, {"frequency_cm-1": 153, "symmetry": "Ag", "relative_intensity": null, "raman_active": true, "kinetic_energy": "Sr 94%"}, {"frequency_cm-1": 170, "symmetry": "Ag", "relative_intensity": null, "raman_active": true, "kinetic_energy": "O 87%", "motion": "shifts BO₃ groups"}, {"frequency_cm-1": 175, "symmetry": "Au (∥ c)", "relative_intensity": 3, "raman_active": false, "kinetic_energy": "Sr 72%"}, {"frequency_cm-1": 175, "symmetry": "Eg", "relative_intensity": null, "raman_active": true, "kinetic_energy": "Sr 93%"}, {"frequency_cm-1": 186, "symmetry": "Eu (⊥ c)", "relative_intensity": 5, "raman_active": false, "kinetic_energy": "O 69%"}, {"frequency_cm-1": 197, "symmetry": "Au (∥ c)", "relative_intensity": 0, "raman_active": false, "kinetic_energy": "O 73%"}, {"frequency_cm-1": 204, "symmetry": "Eu (⊥ c)", "relative_intensity": 28, "raman_active": false, "kinetic_energy": "Sr 47%, O 42%"}, {"frequency_cm-1": 210, "symmetry": "Eg", "relative_intensity": null, "raman_active": true, "kinetic_energy": "O 82%", "motion": "shifts BO₃ groups"}, {"frequency_cm-1": 220, "symmetry": "Ag", "relative_intensity": null, "raman_active": true, "kinetic_energy": "O 84%"}, {"frequency_cm-1": 228, "symmetry": "Eg", "relative_intensity": null, "raman_active": true, "kinetic_energy": "O 90%", "motion": "turns BO₃ groups"}, {"frequency_cm-1": 232, "symmetry": "Eu (⊥ c)", "relative_intensity": 9, "raman_active": false, "kinetic_energy": "O 70%"}, {"frequency_cm-1": 243, "symmetry": "Eu (⊥ c)", "relative_intensity": 3, "raman_active": false, "kinetic_energy": "O 73%, Sc 17%"}, {"frequency_cm-1": 246, "symmetry": "Au (∥ c)", "relative_intensity": 3, "raman_active": false, "kinetic_energy": "O 83%", "motion": "turns BO₃ groups"}, {"frequency_cm-1": 250, "symmetry": "Eg", "relative_intensity": null, "raman_active": true, "kinetic_energy": "O 92%", "motion": "turns BO₃ groups"}, {"frequency_cm-1": 250, "symmetry": "Ag", "relative_intensity": null, "raman_active": true, "kinetic_energy": "O 86%"}, {"frequency_cm-1": 263, "symmetry": "Au (∥ c)", "relative_intensity": 2, "raman_active": false, "kinetic_energy": "O 66%, B 15%", "motion": "shifts BO₃ groups"}, {"frequency_cm-1": 268, "symmetry": "Eg", "relative_intensity": null, "raman_active": true, "kinetic_energy": "O 83%", "motion": "shifts BO₃ groups"}, {"frequency_cm-1": 273, "symmetry": "Eu (⊥ c)", "relative_intensity": 3, "raman_active": false, "kinetic_energy": "O 85%", "motion": "turns BO₃ groups"}, {"frequency_cm-1": 309, "symmetry": "Ag", "relative_intensity": null, "raman_active": true, "kinetic_energy": "O 83%", "motion": "shifts BO₃ groups"}, {"frequency_cm-1": 315, "symmetry": "Au (∥ c)", "relative_intensity": 9, "raman_active": false, "kinetic_energy": "O 66%, Sc 28%"}, {"frequency_cm-1": 328, "symmetry": "Eg", "relative_intensity": null, "raman_active": true, "kinetic_energy": "O 85%", "motion": "shifts BO₃ groups"}, {"frequency_cm-1": 329, "symmetry": "Eu (⊥ c)", "relative_intensity": 2, "raman_active": false, "kinetic_energy": "O 75%", "motion": "shifts BO₃ groups"}, {"frequency_cm-1": 344, "symmetry": "Eg", "relative_intensity": null, "raman_active": true, "kinetic_energy": "O 98%", "motion": "turns BO₃ groups"}, {"frequency_cm-1": 355, "symmetry": "Ag", "relative_intensity": null, "raman_active": true, "kinetic_energy": "O 89%"}, {"frequency_cm-1": 358, "symmetry": "Eu (⊥ c)", "relative_intensity": 11, "raman_active": false, "kinetic_energy": "O 70%, Sc 23%"}, {"frequency_cm-1": 360, "symmetry": "Au (∥ c)", "relative_intensity": 11, "raman_active": false, "kinetic_energy": "O 70%, Sc 19%"}, {"frequency_cm-1": 384, "symmetry": "Au (∥ c)", "relative_intensity": 16, "raman_active": false, "kinetic_energy": "O 74%, Al 20%", "motion": "turns BO₃ groups"}, {"frequency_cm-1": 411, "symmetry": "Au (∥ c)", "relative_intensity": 6, "raman_active": false, "kinetic_energy": "Al 53%, O 38%"}, {"frequency_cm-1": 451, "symmetry": "Ag", "relative_intensity": null, "raman_active": true, "kinetic_energy": "O 89%", "motion": "turns BO₃ groups"}, {"frequency_cm-1": 453, "symmetry": "Eu (⊥ c)", "relative_intensity": 19, "raman_active": false, "kinetic_energy": "Al 72%, O 22%", "motion": "stretches Al–O"}, {"frequency_cm-1": 585, "symmetry": "Eg", "relative_intensity": null, "raman_active": true, "kinetic_energy": "O 91%", "motion": "bends BO₃ groups"}, {"frequency_cm-1": 587, "symmetry": "Eu (⊥ c)", "relative_intensity": 4, "raman_active": false, "kinetic_energy": "O 90%", "motion": "bends BO₃ groups"}, {"frequency_cm-1": 598, "symmetry": "Au (∥ c)", "relative_intensity": 0, "raman_active": false, "kinetic_energy": "O 88%", "motion": "bends BO₃ groups"}, {"frequency_cm-1": 599, "symmetry": "Ag", "relative_intensity": null, "raman_active": true, "kinetic_energy": "O 92%", "motion": "bends BO₃ groups"}, {"frequency_cm-1": 612, "symmetry": "Eg", "relative_intensity": null, "raman_active": true, "kinetic_energy": "O 91%", "motion": "bends BO₃ groups"}, {"frequency_cm-1": 614, "symmetry": "Au (∥ c)", "relative_intensity": 0, "raman_active": false, "kinetic_energy": "O 87%", "motion": "bends BO₃ groups"}, {"frequency_cm-1": 619, "symmetry": "Ag", "relative_intensity": null, "raman_active": true, "kinetic_energy": "O 87%", "motion": "bends BO₃ groups"}, {"frequency_cm-1": 632, "symmetry": "Eu (⊥ c)", "relative_intensity": 2, "raman_active": false, "kinetic_energy": "O 85%", "motion": "bends BO₃ groups"}, {"frequency_cm-1": 746, "symmetry": "Eu (⊥ c)", "relative_intensity": 30, "raman_active": false, "kinetic_energy": "B 77%, O 22%", "motion": "bends BO₃ groups"}, {"frequency_cm-1": 751, "symmetry": "Au (∥ c)", "relative_intensity": 3, "raman_active": false, "kinetic_energy": "B 76%, O 23%", "motion": "bends BO₃ groups"}, {"frequency_cm-1": 760, "symmetry": "Eg", "relative_intensity": null, "raman_active": true, "kinetic_energy": "B 76%, O 24%", "motion": "bends BO₃ groups"}, {"frequency_cm-1": 767, "symmetry": "Ag", "relative_intensity": null, "raman_active": true, "kinetic_energy": "B 73%, O 27%", "motion": "bends BO₃ groups"}, {"frequency_cm-1": 931, "symmetry": "Au (∥ c)", "relative_intensity": 0, "raman_active": false, "kinetic_energy": "O 97%", "motion": "stretches B–O symmetrically"}, {"frequency_cm-1": 934, "symmetry": "Eg", "relative_intensity": null, "raman_active": true, "kinetic_energy": "O 99%", "motion": "stretches B–O symmetrically"}, {"frequency_cm-1": 942, "symmetry": "Eu (⊥ c)", "relative_intensity": 1, "raman_active": false, "kinetic_energy": "O 98%", "motion": "stretches B–O symmetrically"}, {"frequency_cm-1": 950, "symmetry": "Ag", "relative_intensity": null, "raman_active": true, "kinetic_energy": "O 98%", "motion": "stretches B–O symmetrically"}, {"frequency_cm-1": 1212, "symmetry": "Eg", "relative_intensity": null, "raman_active": true, "kinetic_energy": "B 75%, O 25%", "motion": "stretches B–O antisymmetrically"}, {"frequency_cm-1": 1220, "symmetry": "Au (∥ c)", "relative_intensity": 100, "raman_active": false, "kinetic_energy": "B 76%, O 23%", "motion": "stretches B–O antisymmetrically"}, {"frequency_cm-1": 1233, "symmetry": "Eu (⊥ c)", "relative_intensity": 71, "raman_active": false, "kinetic_energy": "B 74%, O 26%", "motion": "stretches B–O antisymmetrically"}, {"frequency_cm-1": 1278, "symmetry": "Eg", "relative_intensity": null, "raman_active": true, "kinetic_energy": "B 73%, O 27%", "motion": "stretches B–O antisymmetrically"}, {"frequency_cm-1": 1286, "symmetry": "Ag", "relative_intensity": null, "raman_active": true, "kinetic_energy": "B 73%, O 27%", "motion": "stretches B–O antisymmetrically"}, {"frequency_cm-1": 1301, "symmetry": "Au (∥ c)", "relative_intensity": 13, "raman_active": false, "kinetic_energy": "B 74%, O 26%", "motion": "stretches B–O antisymmetrically"}, {"frequency_cm-1": 1301, "symmetry": "Eu (⊥ c)", "relative_intensity": 54, "raman_active": false, "kinetic_energy": "B 72%, O 28%", "motion": "stretches B–O antisymmetrically"}, {"frequency_cm-1": 1338, "symmetry": "Ag", "relative_intensity": null, "raman_active": true, "kinetic_energy": "B 68%, O 32%", "motion": "stretches B–O antisymmetrically"}]}, "ground_state": {"method": "r²SCAN", "program": "dft", "energy_above_hull_meV_per_atom": 0, "magnetic_order": "none"}, "notes_on_the_results": {"notes": ["The Born charges, as means over directions and each element's atoms, are 2.52 for Sr, 3.70 for Sc, 3.17 for Al, 2.06 for B and −1.91 for O. A line's dipole needn't follow from the mean Born charges, since their principal values run from 0.77 to 2.74 for B and from −2.68 to −1.38 for O."]}, "run_times": {"this_property": ["r²SCAN DFPT Γ-point phonons, permittivity and Born charges with their ground state (32 atoms, 3×3×3 k-mesh, further k-points of its own for the field's response): 55 s on 16 vCPUs (AMD EPYC)."]}}